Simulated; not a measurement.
{"series": "The residual resistivity of Mo (bcc) with Cl on sites of Mo", "what_changes": "their number", "about": "These values are gathered from the members' own records, and the series may have further members that aren't given here. A pair of members is compared in the methods that have both. The methods disagree on it if two put it in opposite orders, each by more than any stated margin, and it's otherwise too close to tell if one is within that margin. Signs are counted likewise. A percentage is null where the mean size is within the margin. Agreement between methods doesn't show that they're right.", "quantities": [{"quantity": "the residual resistivity, in µΩ·cm", "methods_and_checks": ["The Kubo–Greenwood formula on plane-wave DFT in VASP, with our own extrapolation from an added scattering rate η to none, in three random supercells of about 200 sites, with their atoms at rest after relaxations by a learned potential and then PBEsol. The cells' scatter leaves a value unsure by several per cent or more, in all the methods alike, so close members' order is unsure. We didn't calculate whether a crystal would hold so much disorder. We compared about 680 of our results with about 3 defects for each 100 sites, in PBEsol, with the dilute limit by another method and program, which they needn't match exactly. In hosts with ample carriers, about 530 defects with no spin gave a median of 0.99 times that limit, with four fifths between 0.78 and 1.22 times, and all between 0.3 and 2.5. Another 70 weak scatterers, whose limit is under 5 µΩ·cm, gave 0.8 to 2.3 times, and 34 that were run with spin 0.2 to 1.9. In semimetals and other hosts with few carriers, 46 gave 0.1 to 3.3 times. That leaves out the cases that we call unresolved and ten whose guests lay in another place, and no larger amount was compared. The functionals share these errors, so their spread is no bound on them. This method narrowly passed its lab check on crystals. r²SCAN (or PBEsol, for three with moments) was off by a factor of 1.32 on average, where our limit for passing is 1.35, against the measured residual resistivities of 21 crystals with 2 to 26% of vacancies or solutes. It gave 0.6 to 1.3 times the measured value, but 3.5 times for one nitride whose perfect crystal is unstable. It put in the right order all ten pairs that differ only in amount, and whose measured values differ by over 20%. None had interstitials or exchanged atoms, and none was of NiAl, TiN, Ru, Mo, Rh or Ir."], "members": [{"member": "3.0 for each 100 of all its sites", "r²SCAN": 29.5, "PBEsol": 27.7, "LDA": 27.3}, {"member": "6.0 for each 100 of all its sites", "r²SCAN": 52.8, "PBEsol": 50.7, "LDA": 49.9}, {"member": "12.0 for each 100 of all its sites", "note": "In the relaxation up to 17 of a cell's atoms on sites moved by over 0.6 Å, so many of its defects may have changed their form, and the name says only how they began.", "r²SCAN": 92.7, "PBEsol": 88.1, "LDA": 86.7}], "agreement": {"margin": 2.0, "all methods": {"on_each_member's_sign": {"agree": 3, "disagree": 0}, "on_each_pair's_order": {"agree": 3, "disagree": 0}}, "PBEsol against r²SCAN": {"on_each_member's_sign": {"agree": 3, "disagree": 0}, "on_each_pair's_order": {"agree": 3, "disagree": 0}, "mean_difference": -2.83, "mean_absolute_difference_as_percent_of_the_mean_size": 4.9, "mean_absolute_difference_in_changes_between_members_as_percent_of_their_mean_size": 4.4}, "LDA against r²SCAN": {"on_each_member's_sign": {"agree": 3, "disagree": 0}, "on_each_pair's_order": {"agree": 3, "disagree": 0}, "mean_difference": -3.7, "mean_absolute_difference_as_percent_of_the_mean_size": 6.3, "mean_absolute_difference_in_changes_between_members_as_percent_of_their_mean_size": 6.0}}}]}